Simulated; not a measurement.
{"formula": "Ag5Sb", "space_group": "Amm2", "property": "Mössbauer parameters", "of": {"nucleus": "121Sb"}, "method": {"name": "r²SCAN", "program": "dft", "known_error": "In our tests its isomer shifts missed 16 measured ones by 0.5 mm/s on average, and its quadrupole couplings missed 83 measured ones of various elements, three of them Sb's, by 10% in the median."}, "notes": ["The parameters are for atoms at rest. Velocities are for the γ ray of 37.13 keV. The coupling is eQVzz, for the ground level's tabulated quadrupole moment Q of −543 mb (Stone, IAEA, INDC(NDS)-0833, 2021).", "The isomer shift is against InSb, from the density at the nucleus by a straight line that is fitted to the measured shifts of 16 sites. In our tests that line put InSb itself at +0.47 mm/s, and not at zero. How well it ranks similar crystals hasn't been tested.", "Spin–orbit coupling is left out, which can move the gradients at and beside Sb. In our tests it moved some heavy elements' by next to nothing, and Bi's in Bi₂Se₃ by over half.", "Where the asymmetry is near 1, the signs and Vzz's axis say little."], "caution": "Some of these results are doubtful; see the notes after them.", "structure": {"cell": {"a": 4.732, "b": 3.014, "c": 15.992}, "sites": [["Ag", "2a", 0, 0, 0], ["Ag", "2a", 0, 0, 0.3126], ["Ag", "2a", 0, 0, 0.6563], ["Ag", "2b", 0.5, 0, 0.2071], ["Ag", "2b", 0.5, 0, 0.5534], ["Sb", "2b", 0.5, 0, 0.8855]], "relaxed_in": "r²SCAN", "starting_structure": "a calculated one from the Alexandria database"}, "values": {"sites": {"Sb": {"isomer_shift_mm_per_s": -2.73, "quadrupole_coupling_mm_per_s": -3.75, "Vzz_1e21_V_per_m2": 8.56, "asymmetry": 0.89, "Vzz_axis": "along b (towards a neighbouring Sb)"}}}, "ground_state": {"method": "r²SCAN", "program": "dft", "energy_above_hull_meV_per_atom": 83, "magnetic_order": "none"}, "notes_on_the_results": {"notes": ["At Sb, a coarser mesh of k-points changes the quadrupole coupling by 0.30 mm/s.", "By Löwdin's projections, Sb's valence shell holds 1.84 s and 3.69 p electrons, of which the p orbital along the axis of Vzz holds 1.04 electrons, and the two across it 1.33 each on average. These counts move charge from anions to cations, so they compare only between sites with like neighbours, and to about 0.03 electron. In our tests such counts followed large changes of a gradient, but not always those of about 10%. In a few test crystals an s electron was worth about −19 mm/s of shift, and a p electron +1.", "The remaining notes are on the crystal's structure and ground state.", "Another structure of this formula, one from Alexandria in space group Cmmm, lies 45 meV per atom below the crystal."]}, "run_times": {"this_property": ["r²SCAN single point with electric field gradients (6 atoms, 3,600 k-points): 36 s on 16 vCPUs (Intel Xeon).", "r²SCAN single point with electric field gradients (6 atoms, 1,620 k-points): 95 s on 4 vCPUs (Intel Xeon).", "r²SCAN single point (6 atoms, 972 k-points): 82 s on 4 vCPUs (Intel Xeon).", "Together these used 21 vCPU-minutes."]}}